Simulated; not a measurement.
{"formula": "Tl3PbMn2Cl9", "space_group": "P-3m1", "property": "electric field gradients and quadrupole couplings", "method": {"name": "r²SCAN+U+rVV10 (U = 1.7 eV on Mn)", "program": "dft", "known_error": "In our tests on 74 crystals, none a known magnet or with a U, 83 quadrupole couplings lay typically 10% from the measured ones, but small ones can be far off, and in four salts with nearly degenerate d orbitals Fe's Mössbauer splittings were mostly 1.6 to 3 times too large."}, "notes": ["The gradients are for atoms at rest. Vzz is the tensor's principal value of largest size. A coupling is the size of eQVzz/h, for the isotope's tabulated quadrupole moment Q (Stone, IAEA, INDC(NDS)-0833, 2021). A site's number counts its element's sites in the structure's order.", "Spin–orbit coupling is left out, which can move the gradients at and beside Tl and Pb. In our tests it moved some heavy elements' by next to nothing, and Bi's in Bi₂Se₃ by over half.", "We haven't compared a gradient at Tl1, Tl2 and Pb with measurement, so the known error doesn't cover it.", "The gradients are those of the magnetic state, whose order, uneven filling of the orbitals or slight distortion can give a site a gradient or an asymmetry that the structure's symmetry forbids. Where it makes a site's atoms differ, the largest is given. An NQR line leaves out the hyperfine field of that order, which would split it.", "The remaining notes are on the crystal's structure and ground state.", "In our tests on five chlorides and bromides, the gap in r²SCAN with a U was up to 1.5 eV too narrow.", "With spin–orbit coupling a gap in r²SCAN+U+rVV10 is usually too narrow, so it needn't be nearer the real one than the gap without.", "r²SCAN+U+rVV10 can choose the wrong magnetic order, or give one to a crystal that really has none."], "caution": "The crystal's structure or ground state is in some doubt; see the notes after the results.", "structure": {"cell": {"a": 7.183, "c": 9.444}, "sites": [["Tl", "1a", 0, 0, 0], ["Tl", "2d", "1/3", "2/3", 0.27], ["Pb", "1b", 0, 0, 0.5], ["Mn", "2d", "1/3", "2/3", 0.8411], ["Cl", "3e", 0.5, 0, 0], ["Cl", "6i", 0.1688, 0.8312, 0.6984]], "relaxed_in": "r²SCAN+U+rVV10 (U = 1.7 eV on Mn)", "starting_structure": "a calculated one from the Alexandria database"}, "values": {"sites": {"Tl1": {"Vzz_1e21_V_per_m2": -2.1, "asymmetry": 0.0}, "Tl2": {"Vzz_1e21_V_per_m2": -0.31, "asymmetry": 0.0}, "Pb": {"Vzz_1e21_V_per_m2": -9.2, "asymmetry": 0.0}, "Mn": {"Vzz_1e21_V_per_m2": 0.43, "asymmetry": 0.0, "isotope": "55Mn", "quadrupole_coupling_size_MHz": 3.44, "highest_NQR_line_MHz": 1.03}, "Cl1": {"Vzz_1e21_V_per_m2": 7.27, "asymmetry": 0.45, "Vzz_axis": "towards a neighbouring Mn", "isotope": "35Cl", "quadrupole_coupling_size_MHz": 14.4, "highest_NQR_line_MHz": 7.42}, "Cl2": {"Vzz_1e21_V_per_m2": 8.22, "asymmetry": 0.21, "Vzz_axis": "towards a neighbouring Mn", "isotope": "35Cl", "quadrupole_coupling_size_MHz": 16.2, "highest_NQR_line_MHz": 8.17}}}, "ground_state": {"method": "r²SCAN+U+rVV10", "program": "dft", "energy_above_hull_meV_per_atom": 57, "magnetic_order": "antiferromagnetic"}, "notes_on_the_results": {"notes": ["By Löwdin's projections, Cl1's p orbital along the axis of Vzz holds 1.82 electrons, and the two across it 1.88 each on average; Cl2's p orbital along the axis of Vzz holds 1.76 electrons, and the two across it 1.90 each on average. These counts move charge from anions to cations, so they compare only between sites with like neighbours, and to about 0.03 electron. In our tests an imbalance of under 0.2 electron followed the gradient poorly.", "The remaining notes are on the crystal's structure and ground state.", "In rougher runs, whose k-points may differ, another magnetic order lies only 2.5 meV per Mn above the one that is given, and has a gap in r²SCAN+U+rVV10 that is about 0.5 eV narrower."]}, "run_times": {"this_property": ["r²SCAN+U+rVV10 single point with electric field gradients (15 atoms, 108 k-points, spin-polarised): 18 s on 16 vCPUs (AMD EPYC).", "r²SCAN+U+rVV10 single point (15 atoms, 108 k-points, spin-polarised): 39 s on 16 vCPUs (Intel Xeon).", "Together these used 15 vCPU-minutes."]}}